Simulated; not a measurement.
{"formula": "Nb3Ni3C", "space_group": "Fd-3m", "property": "plasma frequency and Fermi velocity", "method": {"name": "r²SCAN", "program": "The DFT code and BoltzTraP2 26.3.1", "known_error": "In our tests on 28 metals, its plasma frequencies missed the measured ones by 13% in the median and were mostly too high, most of all in the magnets Fe and FeSn, at 1.7 and 2.6 times the measured."}, "notes": ["BoltzTraP2 interpolated the bands from 72 irreducible k-points. The sums over the Fermi surface are at 300 K, without spin–orbit coupling. The plasma frequency is Drude's, unscreened. All electrons are taken to have one mean free path λ, which isn't calculated. Correlations that make electrons heavier are left out.", "These are the figures of the magnetic order that is given, and can change much with that order."], "caution": "The crystal's structure or ground state is in some doubt; see the notes after the results.", "values": {"plasma_frequency_eV": 2.73, "rms_fermi_velocity_1e5_m_per_s": 2.02, "resistivity_times_mean_free_path_1e-16_ohm_m2": 14.3, "spin_polarisation_of_current_percent": 25}, "structure": {"origin_choice": 2, "cell": {"a": 11.315}, "sites": [["Nb", "48f", 0.4289, 0.125, 0.125], ["Ni", "16c", 0, 0, 0], ["Ni", "32e", 0.2056, 0.2056, 0.2056], ["C", "16d", 0.5, 0.5, 0.5]], "relaxed_in": "r²SCAN", "starting_structure": "a calculated one from the Materials Project"}, "ground_state": {"method": "r²SCAN", "program": "dft", "energy_above_hull_meV_per_atom": 87, "magnetic_order": "ferromagnetic"}, "notes_on_the_results": {"notes": ["The mean plasma frequency is 2.15 eV for the majority spin and 1.67 eV for the minority spin, which add in squares. In these sums the two spins have 0.52 and 0.39 states per eV and atom, with root-mean-square velocities of 2.11 and 1.90 × 10⁵ m/s. With one relaxation time, the current's spin polarisation is 25%, in favour of the majority spin.", "The remaining notes are on the crystal's structure and ground state.", "DFT often gives a metal weak moments that the real one lacks, so this one's may not be real."]}, "run_times": {"this_property": ["r²SCAN single point with band energies, 7 runs (28 atoms, 6×6×6 k-mesh, spin-polarised): from 27 s (bands at 16 k-points) to 1.9 min (bands at 160 k-points) on 16 vCPUs (AMD EPYC), summing to 8.3 min.", "BoltzTraP2, band interpolation and Boltzmann transport, 3 runs (28 atoms, 36 bands): from 7 s (29 irreducible k-points) to 8 s (72 irreducible k-points) on 4 vCPUs (AMD EPYC), summing to 23 s.", "Together these used 2.3 vCPU-hours."]}}